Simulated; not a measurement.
{"formula": "C9H13N3O5", "space_group": "P2_1", "property": "refractive index and optical absorption", "method": {"name": "r²SCAN+rVV10 by independent particles, moved to HSE06's gap, without excitons, local fields, phonons or spin–orbit coupling", "program": "dft", "known_error": "In our tests on three crystals of molecules or rare-gas atoms the refractive index was 6 to 9% too high, partly because their relaxed cells are denser than the measured ones."}, "notes": ["Local fields, which are strong in a molecule or a molecular ion, would lower the index most along its bonds, and can halve the birefringence, though they hardly changed a carbonate's.", "The onsets rest on HSE06's gap, which is too narrow in such crystals, and leave out excitons, which lower a real edge and so take back much of that error, or reverse it. In our two tests, that gap lay 0.3 and 0.4 eV above the measured edge of absorption.", "The remaining notes are on the crystal's structure and ground state.", "In a crystal of molecules, the gap in r²SCAN+rVV10 was typically 35 to 45% narrower than by G₀W₀ in our tests."], "structure": {"cell": {"a": 6.385, "b": 8.266, "c": 9.231, "beta": 94.33}, "sites": [["C", "2a", 0.0357, 0, 0.2169], ["C", "2a", 0.0422, 0.9579, 0.3607], ["C", "2a", 0.1128, 0.3946, 0.5409], ["C", "2a", 0.1449, 0.9245, 0.65], ["C", "2a", 0.2309, 0.8631, 0.7975], ["C", "2a", 0.2913, 0.6514, 0.2051], ["C", "2a", 0.329, 0.9439, 0.5546], ["C", "2a", 0.4018, 0.9811, 0.8599], ["C", "2a", 0.4376, 0.5143, 0.2508], ["H", "2a", -0.0005, 0.9505, 0.9052], ["H", "2a", 0.0939, 0.4936, 0.8645], ["H", "2a", 0.0768, 0.0455, 0.6632], ["H", "2a", 0.1237, 0.7036, 0.0221], ["H", "2a", 0.2121, 0.4944, 0.5071], ["H", "2a", 0.215, 0.3042, 0.5961], ["H", "2a", 0.1893, 0.6756, 0.2931], ["H", "2a", 0.2818, 0.1169, 1.0038], ["H", "2a", 0.3004, 0.7431, 0.7846], ["H", "2a", 0.348, 0.4026, 0.2667], ["H", "2a", 0.3845, 0.7593, 0.1877], ["H", "2a", 0.4143, 0.8287, 0.5462], ["H", "2a", 0.4852, 0.9231, 0.9545], ["O", "2a", -0.0085, 0.8189, 0.5835], ["O", "2a", 0.0709, 0.8456, 0.8938], ["O", "2a", 0.1729, 0.6059, 0.076], ["O", "2a", 0.309, 0.1279, 0.9006], ["O", "2a", 0.4638, 0.0655, 0.611], ["N", "2a", 0.2284, 0.0551, 0.1885], ["N", "2a", 0.242, 0.9904, 0.4112], ["N", "2a", 0.3565, 0.0472, 0.3056]], "relaxed_in": "r²SCAN+rVV10", "starting_structure": "a measured one from the Crystallography Open Database"}, "values": {"refractive_index_at_long_wavelengths": 1.65, "electronic_permittivity": 2.72, "refractive_index_at_589_nm": 1.67, "refractive_index_at_589_nm_by_polarisation": {"along b": 1.6, "at 20° from a": 1.68, "at 24° from c": 1.71}, "birefringence_at_long_wavelengths": 0.111, "birefringence_at_589_nm": 0.117, "abbe_number": 54, "onset_of_direct_absorption_at_1_per_μm_eV": 5.69, "onset_above_band_gap_eV": 0.0, "onset_of_direct_absorption_at_10_per_μm_eV": 6.09, "direct_absorption_at_589_nm_per_μm": 0, "efficiency_of_an_ideal_solar_cell_0.5_μm_thick_by_direct_absorption_percent": 0.0}, "ground_state": {"method": "r²SCAN+rVV10", "program": "dft", "energy_above_hull_meV_per_atom": 297, "magnetic_order": "none"}, "notes_on_the_results": {"notes": ["Every transition is moved up by 1.21 eV, which makes the least direct gap 5.69 eV, as in HSE06. That is also its band gap.", "The transition across r²SCAN+rVV10's least direct gap, at Γ, is weak: its Kane energy 2|p|²/m is 0.13 eV, as a mean over polarisations. The first transition at that point whose mean Kane energy is 1 eV or more lies 1.86 eV higher.", "The polarisations' onsets lie close together: their spread, from where one reaches 1 per μm to where all do, is 0.04 eV.", "Up to 13 eV, the mean ε₂, smoothed by 0.1 eV, has peaks of 1.9 at 6.2 eV, 2.0 at 7.6 eV and 1.5 at 9.0 eV.", "The remaining notes are on the crystal's structure and ground state.", "Its volume ends 5% smaller than in the measured structure from which it began. The calculation leaves out thermal and zero-point expansion."]}, "run_times": {"this_property": ["HSE06 single point with band energies (60 atoms, 12 k-points, bands at 6 k-points): 20 s on 16 vCPUs (AMD EPYC).", "r²SCAN+rVV10 single point with independent-particle optics (60 atoms, 36 k-points, 223 bands, k·p interpolation between the k-points): 36 s on 16 vCPUs (AMD EPYC).", "r²SCAN+rVV10 single point with independent-particle optics (60 atoms, 36 k-points, 1 k-point for the optics, 85 empty bands): 44 s on 16 vCPUs (Intel Xeon).", "Together these used 27 vCPU-minutes."]}}